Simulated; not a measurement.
{"formula": "CaRuBO5", "space_group": "C2/c", "property": "refractive index and optical absorption", "method": {"name": "r²SCAN by independent particles, moved to HSE06's gap, without excitons, local fields, phonons or spin–orbit coupling", "program": "dft", "known_error": "We have no test on magnets, and in our tests on 54 other crystals with direct gaps over 1.2 eV, it missed the refractive index measured below the gap by 3% on average."}, "notes": ["The onsets share the error of HSE06's gap. In our one test on a magnet of a 4d or 5d metal HSE06's gap was about 2 eV wider than the measured one, and in 44 magnetic insulators of 3d metals it missed by 0.7 eV on average.", "The remaining notes are on the crystal's structure and ground state.", "r²SCAN can choose the wrong magnetic order, or give one to a crystal that really has none."], "caution": "Some of these results are doubtful; see the notes after them.", "structure": {"cell": {"a": 6.307, "b": 8.358, "c": 6.933, "beta": 114.68}, "sites": [["Ca", "4e", 0, 0.3449, 0.25], ["Ru", "4a", 0, 0, 0], ["B", "4e", 0, 0.6895, 0.25], ["O", "4e", 0, 0.0773, 0.25], ["O", "8f", 0.1032, 0.2138, 0.6318], ["O", "8f", 0.1762, 0.4212, 0.9083]], "relaxed_in": "r²SCAN", "starting_structure": "a calculated one from the Alexandria database"}, "values": {"refractive_index_at_long_wavelengths": 2.7, "electronic_permittivity": 7.29, "refractive_index_at_589_nm": 3.46, "refractive_index_at_589_nm_by_polarisation": {"along b": 3.06, "nearly perpendicular to the bc plane": 3.32, "at 3° from c": 3.94}, "birefringence_at_long_wavelengths": 0.376, "birefringence_at_589_nm": 0.882, "abbe_number": null, "onset_of_direct_absorption_at_1_per_μm_eV": 2.2, "onset_above_band_gap_eV": 0.26, "onset_of_direct_absorption_at_10_per_μm_eV": 2.34, "direct_absorption_at_589_nm_per_μm": 0, "efficiency_of_an_ideal_solar_cell_0.5_μm_thick_by_direct_absorption_percent": 16.0}, "ground_state": {"method": "r²SCAN", "program": "dft", "energy_above_hull_meV_per_atom": 70, "magnetic_order": "antiferromagnetic"}, "notes_on_the_results": {"notes": ["Every transition is moved up by 1.17 eV, which makes the least direct gap 2.18 eV, as in HSE06. The band gap in HSE06 is 1.94 eV, and without phonons nothing is absorbed between the two.", "The transition across r²SCAN's least direct gap is weak: its Kane energy 2|p|²/m is 0.05 eV, as a mean over polarisations. No transition at that point up to 3.0 eV higher has a mean Kane energy of 1 eV.", "The polarisations' onsets lie close together: their spread, from where one reaches 1 per μm to where all do, is 0.08 eV.", "Up to 9 eV, the mean ε₂, smoothed by 0.1 eV, has peaks of 13 at 2.7 eV and 4.9 at 5.9 eV.", "The mean index rises by 0.6020 from 656 to 486 nm, for an Abbe number of 4.1, which doesn't count, since the crystal absorbs at or near those wavelengths.", "Sunlight (AM1.5G) offers 16.0 mA/cm² above the band gap of 1.94 eV, of which a film 500 nm thick on a mirror, with no reflection at its front, absorbs 10.7 by direct transitions. With only the radiative loss of a perfect absorber with that gap, a film's efficiency would be 16.0%. That is as uncertain as the absorption near the edge.", "The shift exceeds the gap that it corrects, so the strength of the absorption near the edge is uncertain. Where that absorption is strong, the index is uncertain too, even at long wavelengths. In a magnet one shift for all transitions is crude, and those within an ion's own shell, which colour many such crystals, are missing.", "The remaining notes are on the crystal's structure and ground state.", "Without a U, the gap in r²SCAN of a compound with moments on an open d shell can be several times too narrow.", "The ground state leaves out spin–orbit coupling, which is strong on Ru, and can change or remove the moments, and with them the order and any gap."]}, "run_times": {"this_property": ["HSE06 single point with band energies, 2 runs (32 atoms, 24 k-points, spin-polarised): 38 s (bands at 1 k-point) and 49 s (bands at 7 k-points) on 16 vCPUs (AMD EPYC).", "r²SCAN single point with independent-particle optics (32 atoms, 144 k-points, 72-point k-mesh for the optics, 238 bands, k·p interpolation between the k-points, spin-polarised): 79 s on 16 vCPUs (AMD EPYC).", "r²SCAN single point with independent-particle optics (32 atoms, 144 k-points, 1 k-point for the optics, 79 empty bands, spin-polarised): 39 s on 16 vCPUs (AMD EPYC).", "Together these used 55 vCPU-minutes."]}}